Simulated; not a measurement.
{"formula": "CaGe4O9", "space_group": "C2", "property": "point defect", "of": {"defect": "F on O's site", "site": ["O", "4c", 0.2218, 0.6731, 0.4023]}, "method": {"name": "HSE06 supercell at one k-point, with the atoms held where r²SCAN left them after a search in PBEsol, and corrected for its size", "program": "VASP 6.6.1, with our DFT code for the band gap and the permittivities, and pydefect 0.10.1 for the correction", "known_error": "Twenty donors' levels were 0.13 eV from measured ones on average, but the eight deeper than 0.1 eV were 0.3 off and the worst 1.2."}, "notes": ["The remaining notes are on the crystal's structure and ground state.", "The gap in r²SCAN is typically 20 to 30% too narrow, by our tests."], "caution": "Some of these results are doubtful; see the notes after them.", "values": {"host_band_gap_eV": 5.17, "stable_charges": [1, -1], "transition_levels": [{"charges": "+1/-1", "above_valence_band_eV": 3.93, "below_conduction_band_eV": 1.24}]}, "structure": {"cell": {"a": 7.208, "b": 11.119, "c": 4.715, "beta": 116.13}, "sites": [["Ca", "2a", 0, 0, 0], ["Ge", "2a", 0, 0.6865, 0], ["Ge", "2b", 0, 0.5105, 0.5], ["Ge", "4c", 0.2249, 0.286, 0.3173], ["O", "2a", 0, 0.2295, 0], ["O", "4c", 0.1051, 0.8168, 0.8467], ["O", "4c", 0.1441, 0.5718, 0.8755], ["O", "4c", 0.2017, 0.4211, 0.4918], ["O", "4c", 0.2218, 0.6731, 0.4023]], "relaxed_in": "r²SCAN", "starting_structure": "a calculated one from the Open Quantum Materials Database"}, "ground_state": {"method": "r²SCAN", "program": "our DFT code", "energy_above_hull_meV_per_atom": 27, "magnetic_order": "none"}, "notes_on_the_results": {"notes": ["Charges from +1 to −1 were calculated, in a supercell of 70 atoms whose images lie 10.1 Å apart. There, at one mean-value k-point, away from Γ, VASP relaxed 14 defect structures with PBEsol, and then, with r²SCAN, the best at each charge that the defect held. A relaxation stops, often at its first step in the second functional, once it is predicted to gain under 4 meV more in the first or 8 meV in the second, and that gain is counted. One that runs out of steps may have up to 50 meV left. The size correction (after Kumagai and Oba) uses a static permittivity of 11.2 to 12.0 by axis. Of three sites it is on the one that is lowest at a charge of +1, by 0.13 and 0.33 eV in PBEsol. Its other charges were started only there, and on another site its levels may differ. Of the five sites that O has, only three were calculated.", "VASP then ran HSE06 on four of the defect's structures and on the perfect cell, with the atoms held. Those are the states that were stable in r²SCAN or might become so, and the hybrid hasn't tested any other charge. The valence-band top is the perfect cell's highest level, moved by r²SCAN's step from its k-point to the true top, and the gap of 5.2 eV is HSE06's by our DFT code.", "As the Fermi level rises through the gap, the defect's charge goes from +1 to −1. (+1/−1) lies 3.93 eV above the valence-band top and 1.24 eV below the conduction-band bottom. It takes more than one electron at once (negative U), and there the charge 0 lies 0.95 eV higher.", "Counting from the valence-band top, the study from r²SCAN's energies, in the same gap, has (+1/−1) at 3.87 eV.", "At a charge of +1, it has 2 Ge at 1.82 to 2.15 Å, where O had 2 Ge at 1.74 to 1.87 Å, and lies 0.3 Å off the site. At a charge of −1, it has 2 Ca at 2.15 to 2.20 Å, where O had 2 Ge at 1.74 to 1.87 Å (of which 2 Ge are now 2.95 to 3.47 Å away), and lies 2.1 Å off the site.", "At a charge of −1 it has moved so far that it is really an interstitial beside a vacancy. Only the nearest neighbours are listed, so longer bonds may be left out.", "HSE06 often makes so wide a gap too narrow, by a few tenths of an eV or, in the widest, by over 2 eV, so levels may lie further from one edge or both than is given, and one just inside the true gap may be missed."]}, "run_times": {"this_property": ["Our DFT code, r²SCAN single point (14 atoms, 60 k-points): 13 s on 4 vCPUs (AMD EPYC).", "Our DFT code, HSE06 single point with band energies (14 atoms, 36 k-points, bands at 3 k-points): 48 s on 16 vCPUs (AMD EPYC).", "Our DFT code, r²SCAN single point with band energies (14 atoms, 105 k-points, bands at 4 k-points): 20 s on 4 vCPUs (AMD EPYC).", "Our DFT code, r²SCAN DFPT Γ-point phonons, permittivity and Born charges with their ground state (14 atoms, 60 k-points, further k-points of its own for the field's response): 36 s on 16 vCPUs (AMD EPYC).", "pydefect, finite-size charge corrections, 21 runs: 2 to 3 s each on 4 vCPUs (AMD EPYC), summing to 44 s.", "Its runs, timed or not, include those on the perfect crystal, and the semilocal search for the defect's structures."]}}